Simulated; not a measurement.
{"formula": "Yb3ScO6", "space_group": "R-3", "property": "electric field gradients and quadrupole couplings", "method": {"name": "r²SCAN", "program": "dft", "known_error": "In our tests on 74 crystals, none a known magnet or with a U, 83 quadrupole couplings lay typically 10% from the measured ones, but small ones can be far off, and in four salts with nearly degenerate d orbitals Fe's Mössbauer splittings were mostly 1.6 to 3 times too large."}, "notes": ["The gradients are for atoms at rest. Vzz is the tensor's principal value of largest size. A coupling is the size of eQVzz/h, for the isotope's tabulated quadrupole moment Q (Stone, IAEA, INDC(NDS)-0833, 2021). A site's number counts its element's sites in the structure's order.", "Spin–orbit coupling is left out, which can move the gradients at and beside Yb. In our tests it moved some heavy elements' by next to nothing, and Bi's in Bi₂Se₃ by over half.", "The gradients are those of the magnetic state, whose order, uneven filling of the orbitals or slight distortion can give a site a gradient or an asymmetry that the structure's symmetry forbids. Where it makes a site's atoms differ, the largest is given. An NQR line leaves out the hyperfine field of that order, which would split it.", "The remaining notes are on the crystal's structure and ground state.", "r²SCAN binds trivalent Yb too weakly, by about 0.6 eV for each Yb atom beyond its usual error, and divalent YbCl₂ by 0.4, in our tests against measurement. It also puts Yb's filled 4f levels too high, which narrows the gap of a compound of divalent Yb or closes it.", "Beside the open 4f shell of trivalent Ce, Eu or Yb, the gap in r²SCAN usually opens at the 4f levels, and was 4 to 8 times too narrow in our tests on five oxides.", "With spin–orbit coupling a gap in r²SCAN is usually too narrow, so it needn't be nearer the real one than the gap without.", "r²SCAN can choose the wrong magnetic order, or give one to a crystal that really has none."], "caution": "The crystal's structure or ground state is in some doubt; see the notes after the results.", "structure": {"cell": {"a": 9.311, "c": 10.797}, "sites": [["Yb", "18f", 0.0421, 0.2668, 0.2051], ["Sc", "3a", 0, 0, 0], ["Sc", "3b", 0, 0, 0.5], ["O", "18f", 0.0278, 0.2113, 0.4028], ["O", "18f", 0.0278, 0.187, 0.8782]], "relaxed_in": "r²SCAN", "starting_structure": "a guess, made by putting other elements into another crystal's structure, and relaxing or resizing it with learned potentials"}, "values": {"sites": {"Yb": {"Vzz_1e21_V_per_m2": null}, "Sc1": {"Vzz_1e21_V_per_m2": -2.3, "asymmetry": 0.0, "Vzz_axis": "along c", "isotope": "45Sc", "quadrupole_coupling_size_MHz": 12.3, "highest_NQR_line_MHz": 2.63}, "Sc2": {"Vzz_1e21_V_per_m2": 3.6, "asymmetry": 0.0, "Vzz_axis": "along c", "isotope": "45Sc", "quadrupole_coupling_size_MHz": 19.2, "highest_NQR_line_MHz": 4.11}, "O1": {"Vzz_1e21_V_per_m2": 0.71, "asymmetry": 0.64, "isotope": "17O", "quadrupole_coupling_size_MHz": 0.437, "highest_NQR_line_MHz": 0.123}, "O2": {"Vzz_1e21_V_per_m2": -0.93, "asymmetry": 0.61, "isotope": "17O", "quadrupole_coupling_size_MHz": 0.576, "highest_NQR_line_MHz": 0.162}}}, "ground_state": {"method": "r²SCAN", "program": "dft", "energy_above_hull_meV_per_atom": 12, "magnetic_order": "ferromagnetic", "kind_of_order_is_decided_in_this_method": false}, "notes_on_the_results": {"notes": ["In 10²¹ V/m², Vzz comes out as +11.8 (asymmetry 0.79) at Yb. That isn't given as a value, since the f shell may be partly filled, and this calculation can't be relied on for which of its orbitals are filled.", "The remaining notes are on the crystal's structure and ground state.", "The magnetic order is undecided, since the lowest states are too close to rank with confidence.", "The gap depends on the order: in r²SCAN and on the same k-points, another state, with opposed spins and no net moment, has a gap that is 0.12 eV wider."]}, "run_times": {"this_property": ["r²SCAN single point with electric field gradients (20 atoms, 160 k-points, spin-polarised): 2.7 min on 16 vCPUs (Intel Xeon)."]}}